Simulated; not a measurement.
{"material": "amorphous Al₇₉Ba₂₁ oxide", "nominal_atomic_percent": {"Al": 32.99, "Ba": 8.77, "O": 58.25}, "how_its_cells_were_made": "The learned potential PET-MAD-S 1.6 cooled 6 melts of about 102 atoms (starting temperature 3500 to 3900 K) at 76 to 86 K/ps, with its pressure corrected to DFT's, to 45% of their starting temperature, and then to 300 K in a few ps. VASP, in r²SCAN+rVV10 without spin, then relaxed each glass's atoms and volume at 0 K. Springs kept the hot anions from pairing. So fast a quench leaves more disorder than a real glass has, and the composition may really crystallise or unmix.", "cell": "Number 1 of 6. One cell's values scatter about the glass's.", "atoms_in_the_cell": {"Al": 34, "Ba": 9, "O": 60}, "structure": {"method": "A learned potential's quench, last relaxed in r²SCAN+rVV10 by our DFT code.", "cubic_cell_side_angstrom": 11.225, "positions_angstrom": {"Al": [[5.5, 5.95, 4.72], [10.5, 2.13, 7.0], [2.91, 2.36, 2.89], [0.86, 5.29, 7.02], [7.94, 7.45, 3.75], [1.06, 4.46, 1.65], [2.34, 10.98, 0.93], [3.01, 8.02, 1.52], [9.67, 10.78, 8.52], [6.11, 3.33, 3.53], [3.32, 8.93, 9.94], [10.11, 3.52, 2.62], [5.4, 8.83, 3.13], [8.74, 1.71, 4.32], [3.36, 5.34, 3.17], [8.76, 10.07, 5.67], [9.49, 4.95, 8.27], [10.13, 11.1, 0.23], [8.23, 10.33, 2.71], [9.94, 5.46, 0.08], [5.72, 7.77, 11.21], [7.53, 0.95, 7.14], [0.55, 1.91, 0.26], [9.11, 1.96, 9.57], [3.5, 2.1, 10.78], [2.44, 10.1, 3.77], [1.93, 1.57, 5.35], [4.43, 2.1, 7.71], [0.39, 4.18, 4.77], [8.45, 4.82, 5.18], [6.22, 5.44, 1.57], [8.4, 7.8, 1.07], [3.94, 5.14, 6.71], [8.13, 2.89, 1.13]], "Ba": [[2.91, 5.19, 10.13], [7.31, 7.78, 7.33], [2.81, 8.03, 6.2], [6.33, 11.04, 10.79], [1.79, 0.27, 8.43], [0.19, 7.85, 9.73], [5.25, 0.45, 4.87], [6.41, 4.14, 9.4], [11.14, 7.52, 3.58]], "O": [[8.44, 8.46, 5.15], [9.39, 3.2, 8.37], [9.69, 3.5, 4.48], [2.59, 7.75, 11.08], [3.72, 5.34, 4.93], [0.5, 5.17, 0.16], [9.67, 9.76, 7.17], [2.49, 6.75, 2.6], [6.14, 7.55, 4.17], [5.01, 8.52, 9.78], [8.47, 5.31, 6.88], [0.49, 1.13, 6.15], [8.96, 11.09, 4.16], [6.71, 4.61, 4.7], [2.54, 0.67, 3.86], [0.79, 5.82, 5.37], [9.29, 4.25, 1.18], [2.69, 4.08, 2.12], [8.71, 10.89, 1.14], [1.32, 9.32, 4.76], [4.79, 8.27, 1.52], [3.09, 1.36, 1.27], [3.19, 10.48, 10.76], [8.95, 6.1, 4.15], [5.67, 6.02, 11.22], [1.78, 2.39, 10.38], [11.0, 5.85, 8.22], [7.22, 10.64, 6.38], [0.19, 3.69, 6.58], [5.29, 6.31, 6.54], [7.41, 6.66, 2.0], [9.92, 7.14, 0.6], [7.73, 2.35, 10.73], [4.51, 2.67, 3.55], [2.31, 9.61, 2.05], [8.78, 8.64, 2.6], [6.49, 10.16, 2.84], [8.15, 0.53, 8.8], [7.05, 2.03, 4.19], [1.72, 3.02, 4.33], [8.92, 5.45, 9.86], [2.32, 8.96, 8.53], [4.32, 3.84, 7.77], [9.02, 2.11, 2.5], [0.39, 2.8, 1.73], [0.63, 0.13, 0.7], [0.08, 4.84, 3.06], [2.48, 5.71, 7.52], [5.08, 5.48, 2.9], [4.47, 3.49, 10.93], [10.15, 10.07, 10.03], [4.05, 9.41, 4.1], [10.56, 1.07, 8.47], [3.28, 1.44, 6.52], [10.14, 1.61, 10.96], [8.93, 1.61, 6.19], [4.15, 1.35, 9.29], [6.08, 1.83, 7.29], [7.29, 8.54, 11.18], [6.74, 3.73, 1.86]]}}, "density": {"method": "The volume that VASP's r²SCAN+rVV10 gave after the learned potential's quench.", "known_error": "It was 4% from the measured density (root mean square) in 45 oxide glasses and dense films.", "g_per_cm3": 3.66}, "thermal_conductivity": {"method": "Calculated by the harmonic theory of Allen and Feldman, in r²SCAN+rVV10 without spin, by our plane-wave PAW DFT code. That relaxed the cell's atoms again at its volume, to 0.003 eV/Å, and found its force constants by perturbation theory, at 500 eV and Γ. They were interpolated to 4×4×4 wavevectors, with the long-ranged forces of the Born charges. A mode's diffusivity sums its couplings to the others by the heat flux, and we gave that sum's delta function a Gaussian's standard deviation of 1.3 meV, which is four spacings of the lower half of the modes. The modes have Bose–Einstein statistics, and the structure is frozen at every temperature. Anharmonicity, the long free paths of sound waves, any electrons' heat and a film's interfaces are left out.", "known_error": "It usually reads low, and it failed its check on films. For about 55 bulk oxide glasses at room temperature, it gave a median 0.8 of the measured value, and 0.65 to 1.1 for eight in ten. About a quarter of those were measured as diffusivities, which we multiplied by our own heat capacities. For 19 oxide and nitride films the median was 0.8 too, but that range was 0.5 to 1.6, and it predicted the changes between one laboratory's films no better than assuming none. In–Zn and In–Ga–Zn oxides read 0.45 to 0.75, and no oxide of Hf or Zr could be checked. Other temperatures are nearly unchecked, and the cold values can be much lower still, as Si₃N₄'s was at 100 K.", "at_300_k_w_per_m_k": 0.837, "along_x_y_and_z_at_300_k_w_per_m_k": [0.891, 0.783, 0.838], "by_temperature_w_per_m_k": {"100 K": 0.367, "150 K": 0.543, "200 K": 0.673, "250 K": 0.768, "300 K": 0.837, "400 K": 0.928, "500 K": 0.981, "600 K": 1.01}}, "dielectric_response": {"method": "Perturbation theory in r²SCAN+rVV10 by our DFT code, on a shifted 2×2×2 mesh, with the ions' part from the harmonic modes at Γ. One soft mode can dominate that part in a cell.", "known_error": "These weren't themselves checked against measurements. In 356 oxide cells both constants were a median 2% above those of a method in VASP, whose static constant erred by about 25% against measured oxides. That one was 1.6 to 1.8 times too high for five of nine films with much La or Zr, and only 0.4 to 0.6 of the four highest measured constants, those of Nb₂O₅, SrTa₂O₆, LaLuO₃ and a bismuth borate.", "electronic_dielectric_constant": 2.82, "static_dielectric_constant": 8.51, "mean_born_charges_e": {"Al": 2.6, "Ba": 2.61, "O": -1.86}}, "run_times": ["r²SCAN+rVV10 relaxation, perturbation theory with a field and Allen–Feldman sums in our DFT code (103 atoms): 526 s on 16 vCPUs (Intel Xeon)."]}